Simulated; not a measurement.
{"formula": "Li3N", "space_group": "P6/mmm", "property": "relaxed structure and ground state", "method": {"name": "HSEsol", "program": "dft", "in_general": "The crystal is relaxed with density functional theory in a plane-wave PAW code, using HSEsol, a hybrid of PBEsol with a quarter of exact exchange at short range, with spin. DFT starts from a learned potential's guess (PET-MAD or PET-OMat) where that lies near the starting structure, and from the starting structure too where the guess goes far. A few collinear magnetic orders are tried wherever a moment survives, and the relaxation keeps the starting symmetry unless such an order lowers it. All this is at 0 K, for perfectly ordered crystals, without zero-point energy, spin–orbit coupling, a Hubbard U or long-range dispersion forces. Here r²SCAN relaxes each crystal first and searches its magnetic orders. HSEsol then relaxes it again on a coarser k-mesh, and its energy is corrected to the usual mesh by the change that r²SCAN shows between the two. In HSE06, where we tested it, that leaves an error of about 2 meV per atom in an insulator, and up to 20 in a metal. Where both functionals give a crystal no moments and a gap of over 0.15 eV, and r²SCAN shows that the coarser mesh displaces its structure, that is corrected in the same way.", "caveats": ["HSEsol keeps HSE06's screening length, which HSE06's authors chose partly by its agreement with 13 solids' measured band gaps, and this crystal may have been among them."]}, "values": {"volume_Å3_per_atom": 10.59, "density_g_per_cm3": 1.37, "formation_energy_eV_per_atom": -0.408, "band_gap_eV": 2.05, "least_direct_gap_eV": 2.29, "magnetic_order": "none"}, "structure": {"cell": {"a": 3.576, "c": 3.825}, "sites": [["Li", "1a", 0, 0, 0], ["Li", "2d", "1/3", "2/3", 0.5], ["N", "1b", 0, 0, 0.5]], "relaxed_in": "HSEsol", "starting_structure": "a measured one from the Crystallography Open Database", "before_relaxation": {"space_group": "P6/mmm", "cell": {"a": 3.677, "c": 3.88}, "sites": [["Li", "1a", 0, 0, 0], ["Li", "2d", "1/3", "2/3", 0.5], ["N", "1b", 0, 0, 0.5]]}}, "measured": ["Measured at an unlisted temperature: a = 3.677 Å and c = 3.880 Å (Cabana et al., Inorganic Chemistry, 2004; COD 4311893). The relaxed volume is 6.8% smaller."], "notes_on_the_results": {"notes": ["Relaxed Li₃N: space group P6/mmm, 4 atoms in the primitive cell, 10.59 Å³ per atom, 1.37 g/cm³", "Neighbours: Li1 has 2 N at 1.91 Å (180° apart). Li2 has 3 Li at 2.06 Å and 3 N at 2.06 Å. N has 8 Li (2 at 1.91 and 6 at 2.06 Å) [NLi₈ hexagonal bipyramid].", "Formation energy: −0.408 eV per atom, from bcc Li (space group Im-3m) and N₂ molecules.", "Magnetism: no moments.", "r²SCAN had relaxed the crystal to 10.88 Å³ per atom.", "Band gap (HSEsol): 2.05 eV, indirect, from A to L. The least direct gap is 2.29 eV, at Γ. On this structure r²SCAN's gap is 1.55 eV, from A to Γ, and its least direct gap is 1.77 eV."]}, "run_times": {"this_calculation": ["r²SCAN single point, 4 runs (4 atoms): from 1 s (10×10×10 k-mesh) to 5 s (294 k-points, spin-polarised) on 4 vCPUs, summing to 10 s.", "r²SCAN relaxation (4 atoms, 294 k-points, 4 steps): 3 s on 4 vCPUs (Intel Xeon Platinum 8124M).", "HSEsol relaxation (4 atoms, 5×5×5 k-mesh, 4 steps): 17 s on 16 vCPUs (AMD EPYC).", "r²SCAN single point with band energies, 3 runs (4 atoms, 294 k-points): from 1 s (bands at 26 k-points) to 2 s (bands at 128 k-points) on 4 vCPUs (AMD EPYC), summing to 4 s.", "HSEsol single point with band energies (4 atoms, 294 k-points, bands at 2 k-points): 7 s on 16 vCPUs (AMD EPYC).", "Together these used 7.5 vCPU-minutes."]}}